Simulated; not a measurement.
{"formula": "Ca8PdAu2", "space_group": "C2/m", "property": "Mössbauer parameters", "of": {"nucleus": "197Au"}, "method": {"name": "r²SCAN", "program": "dft", "known_error": "Those of linear gold(I) were 11 to 38% too small, and those of square-planar gold(III) up to 1.9 mm/s off, most of all where the measured one is near zero."}, "notes": ["Spin–orbit coupling is left out, which can move the gradients at and beside Au. In our tests it moved some heavy elements' by next to nothing, and Bi's in Bi₂Se₃ by over half.", "The line was fitted to shifts from −1.47 to +2.45 mm/s, so one outside that range may be further off."], "values": {"sites": {"Au": {"isomer_shift_mm_per_s": null, "quadrupole_splitting_mm_per_s": 0.33, "Vzz_1e21_V_per_m2": 3.06, "asymmetry": 0.24, "Vzz_axis": "along b"}}}, "structure": {"cell": {"a": 19.086, "b": 4.953, "c": 7.304, "beta": 105.58}, "sites": [["Ca", "4i", 0.0923, 0, 0.4419], ["Ca", "4i", 0.1666, 0, 0.9691], ["Ca", "4i", 0.2889, 0, 0.6768], ["Ca", "4i", 0.4649, 0, 0.1946], ["Pd", "2a", 0, 0, 0], ["Au", "4i", 0.314, 0, 0.2866]], "relaxed_in": "r²SCAN", "starting_structure": "a calculated one from the Alexandria database"}, "ground_state": {"method": "r²SCAN", "program": "dft", "energy_above_hull_meV_per_atom": 72, "magnetic_order": "none"}, "notes_on_the_results": {"notes": ["The parameters are for atoms at rest. Velocities are for the γ ray of 77.3 keV. The splitting has the sign of eQVzz, for the ground level's tabulated quadrupole moment Q of +547 mb (Stone, IAEA, INDC(NDS)-0833, 2021).", "At Au the isomer shift comes out as +6.23 mm/s.", "At Au, a coarser mesh of k-points changes the quadrupole splitting by 0.04 mm/s.", "By Löwdin's projections in the DFT code, Au's d orbitals hold 9.67 electrons, and dxy + dx²−y² − (dxz + dyz)/2 − dz² is 0.00, with z along the axis of Vzz. These counts move charge from anions to cations, so they compare only between sites with like neighbours, and to about 0.03 electron. A positive imbalance makes Vzz more positive, but uneven p orbitals, which aren't counted, often outweigh it.", "The isomer shift is against a source in Pt, from the density at the nucleus by a straight line that is fitted to the measured shifts of 12 sites. It misses those by nearly a fifth of their range, so the shift isn't given as a value."]}, "run_times": {"this_property": ["r²SCAN single point with electric field gradients (11 atoms, 648 k-points): 3.4 min on 4 vCPUs (Intel Xeon).", "r²SCAN single point with electric field gradients on a coarser k-mesh as a check (11 atoms, 280 k-points): 1.8 min on 4 vCPUs (Intel Xeon).", "r²SCAN single point (11 atoms, 280 k-points): 26 s on 16 vCPUs (Intel Xeon).", "Together these used 27 vCPU-minutes."]}}